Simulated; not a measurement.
{"formula": "KNa2P3O9", "space_group": "P-1", "property": "large polarons", "method": {"name": "r²SCAN, by Fröhlich's model and Feynman's solution of it, from the band masses, the Born charges and the vibrations at Γ", "program": "dft", "known_error": "In our tests on six simple semiconductors and halides, the electrons' coupling lay within 20% of the value that follows from measurements in five (listed by Devreese, arXiv:cond-mat/0004497) and was half of it in CuCl (whose measured phonon we took from memory), and holes, edges of d or f bands and compounds of Pb, Bi or Po weren't tested."}, "notes": ["Masses are in electron masses, at the polar phonons' energy from each band edge, and α is the Fröhlich coupling. The model leaves out short-range forces, which can trap a carrier whatever its α.", "Here k is in the reciprocal vectors of the cell that is given.", "The remaining notes are on the crystal's structure and ground state.", "The gap in r²SCAN is typically 20 to 30% too narrow, by our tests."], "caution": "Some of these results are doubtful; see the notes after them.", "values": {"electron_frohlich_coupling": 3.72, "electron_polaron_binding_meV": 172, "electron_polaron_mass_m_e": 1.2, "hole_frohlich_coupling": 14.1, "hole_polaron_binding_meV": null, "hole_polaron_mass_m_e": null, "mean_longitudinal_polar_phonon_meV": 44}, "structure": {"cell": {"a": 6.728, "b": 6.878, "c": 9.449, "alpha": 86.91, "beta": 70.04, "gamma": 75.55}, "sites": [["K", "2i", 0.1588, 0.4648, 0.1628], ["Na", "2i", 0.2274, 0.9273, 0.8294], ["Na", "2i", 0.2851, 0.2166, 0.4869], ["P", "2i", 0.237, 0.7448, 0.4763], ["P", "2i", 0.2931, 0.9547, 0.1942], ["P", "2i", 0.3746, 0.3877, 0.7811], ["O", "2i", 0.0623, 0.6496, 0.5671], ["O", "2i", 0.1492, 0.8723, 0.3503], ["O", "2i", 0.1576, 0.0042, 0.0963], ["O", "2i", 0.248, 0.2659, 0.7386], ["O", "2i", 0.2583, 0.5785, 0.8697], ["O", "2i", 0.3326, 0.867, 0.548], ["O", "2i", 0.3943, 0.1067, 0.2294], ["O", "2i", 0.4317, 0.5682, 0.3662], ["O", "2i", 0.479, 0.7483, 0.1264]], "relaxed_in": "r²SCAN", "starting_structure": "a measured one from the Crystallography Open Database"}, "ground_state": {"method": "r²SCAN", "program": "dft", "energy_above_hull_meV_per_atom": 1, "magnetic_order": "none"}, "notes_on_the_results": {"notes": ["ε∞ is 2.30 and ε₀ is 5.95, and 1/ε∞ − 1/ε₀, as a mean over directions, is 0.267. The longitudinal polar modes that screen most lie between 15 and 141 meV. One mean stands for them only roughly.", "Electrons, at Γ: the conductivity mass is 0.52, and α uses ⟨√m⟩² = 0.52. Summed over the polar modes, α is 3.72, and with a mean phonon of 44 meV the length √(ħ/2mω) is 12.9 Å. The polaron is bound by 172 meV, and its mass is 1.2.", "Holes, at the zone-boundary point k = (0.5, 0.5, 0): the conductivity mass is 3.6, and α uses ⟨√m⟩² = 7.9. Summed over the polar modes, α is 14.06, and with a mean phonon of 46 meV the length √(ħ/2mω) is 3.2 Å. The polaron is bound by 1090 meV, and its mass is 14000. With the band's anisotropy, the coupling is taken to add to the polaron's mass as α = 21.39 would in a round band. By direction and band, the masses run from about 1.5 to 54 or more, so one mass stands for them only roughly. The polaron's binding and mass count as no value, since so strongly coupled a carrier may well trap itself and hop, which a large polaron's model doesn't describe. At Γ the valence bands are within 0.03 eV of this edge, which a parabola with that conductivity mass wouldn't be, so the holes' values are rough."]}, "run_times": {"this_property": ["r²SCAN DFPT Γ-point phonons, permittivity and Born charges with their ground state (30 atoms, 24 k-points, further k-points of its own for the field's response): 87 s on 16 vCPUs (AMD EPYC).", "r²SCAN single point with band energies, 5 runs (30 atoms, 24 k-points): from 4 s (bands at 7 k-points) to 53 s (bands at 189 k-points) on 16 vCPUs, summing to 1.8 min.", "Together these used 52 vCPU-minutes."]}}